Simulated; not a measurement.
{"formula": "CuHg2F8", "space_group": "C2/m", "property": "relaxed structure and formation energy", "method": {"name": "r²SCAN", "program": "dft", "known_error": "On oxides and halides in our tests, it missed measured formation enthalpies by 0.07 eV per atom and volumes by 1% on average. Its competing phases and elements may have used any of our builds. Put on one zero, their energies agreed within 0.13 meV per atom in nine of ten, but about one magnetic run in fifty ended in another state."}, "notes": ["A learned potential took the relaxation's first steps, and DFT finished it. No distortion of lower symmetry was looked for, except any that an order of spins or orbitals brings, so the crystal may be unstable against one.", "The values with spin–orbit coupling rest on a further run, with no atom moved and the spins started along c. All the others leave it out.", "The hull is built from a list of measured and predicted phases of these elements, in the same method. Most of those were relaxed by a learned potential and then loosely by DFT, which in a few left the potential's cell as it was.", "In our tests the cohesive energies of 22 transition metals missed by 0.4 eV per atom on average, and a compound carries its elements' errors in proportion.", "A label such as F1 counts that element's sites, in the structure's order.", "The formation energy is relative to fcc Cu, solid Hg and F₂ molecules.", "Our list of phases has no other structure of this formula, so none was compared.", "Without a U, r²SCAN can turn an insulating oxide or halide with moments into a metal.", "r²SCAN can give a metal moments that are too large, or that the real one lacks, and can choose the wrong order."], "caution": "Some of these results are doubtful; see the notes after them.", "values": {"formation_energy_eV_per_atom": -1.481, "energy_above_hull_meV_per_atom": 26, "cohesive_energy_eV_per_atom": 2.56, "band_gap_eV": 0.0, "states_at_fermi_level_per_eV_per_atom": 0.19, "unenhanced_sommerfeld_coefficient_mJ_per_K2_per_mol_of_atoms": 0.44, "density_g_per_cm3": 7.19, "volume_Å3_per_atom": 12.95, "magnetic_order": "antiferromagnetic", "kind_of_order_is_decided_in_this_method": false, "net_moment_μB_per_formula_unit": 0.0, "formation_energy_with_spin_orbit_eV_per_atom": -1.478, "band_gap_with_spin_orbit_eV": 0.0, "states_at_fermi_level_with_spin_orbit_per_eV_per_atom": 0.21, "dimensions_of_bonding": 3, "is_polar": false, "nearest_neighbours_Å": {"Cu–F": 1.8, "Hg–F": 2.18}, "neighbours": {"Cu": "6 F (2 at 1.80 and 4 at 1.88 Å) [CuF₆ octahedron, angles 86 to 94°]", "Hg": "8 F at 2.18 to 2.52 Å [HgF₈ triangular dodecahedron]", "F1": "1 Cu at 1.80 Å and 1 Hg at 2.18 Å (Cu–F–Hg 155°)", "F2": "3 Hg (1 at 2.20 and 2 at 2.39 Å)", "F3": "1 Cu at 1.88 Å and 2 Hg at 2.33 and 2.52 Å"}, "shortest_distances_of_other_pairs_Å": {"Cu–Hg": 3.54, "Hg–Hg": 3.59}, "lowest_mixture_of_other_formulas": [{"formula": "HgF2", "space_group": "Fm-3m", "share_of_atoms": 0.409, "formation_energy_eV_per_atom": -1.614, "structure_is_from": "the Materials Project"}, {"formula": "CuF3", "space_group": "R-3c", "share_of_atoms": 0.364, "formation_energy_eV_per_atom": -1.662, "structure_is_from": "our own calculations"}, {"formula": "HgF4", "space_group": "P2_1/c", "share_of_atoms": 0.227, "formation_energy_eV_per_atom": -1.067, "structure_is_from": "our own calculations"}], "energy_above_that_mixture_meV_per_atom": 26}, "structure": {"cell": {"a": 9.201, "b": 7.139, "c": 4.584, "beta": 108.95}, "sites": [["Cu", "2a", 0, 0, 0], ["Hg", "4i", 0.3352, 0, 0.6562], ["F", "4i", 0.1191, 0, 0.7555], ["F", "4i", 0.412, 0, 0.2061], ["F", "8j", 0.1321, 0.1796, 0.2503]], "relaxed_in": "r²SCAN", "before_relaxation": {"source": "a calculated one from the Alexandria database", "space_group": "C2/m", "cell": {"a": 9.369, "b": 7.257, "c": 4.67, "beta": 108.58}, "sites": [["Cu", "2a", 0, 0, 0], ["Hg", "4i", 0.3364, 0, 0.659], ["F", "4i", 0.1191, 0, 0.7542], ["F", "4i", 0.4122, 0, 0.208], ["F", "8j", 0.132, 0.1797, 0.25]]}}, "notes_on_the_results": {"notes": ["The states at the Fermi level are averaged over about 0.1 eV. Its bands overlap so little that this average may be what gives it most of them, so they and the Sommerfeld coefficient are only rough.", "Through its 6 F, Cu shares edges with 2 Hg, and corners with 6 Hg. Through its 8 F, Hg shares edges with 1 Cu and 4 Hg, and corners with 3 Cu and 2 Hg.", "The relaxed crystal is itself among the listed phases, one from Alexandria.", "The magnetic order is undecided, since the lowest states are too close to rank with confidence.", "Any gap is under 0.05 eV, as the valence and conduction bands touch or nearly do. They are at most 0.01 eV apart.", "With spin–orbit coupling any gap is at most 0.01 eV."]}, "run_times": {"relaxation_and_ground_state": ["The learned potential PET-MAD, first guess at the structure, which DFT may not use (11 atoms): 14 s on 4 vCPUs (AMD EPYC).", "r²SCAN single point, 7 runs (11 atoms): from 8 s (75 k-points, spin-polarised) to 23 s (160 k-points, spin-polarised, light settings) on 4 vCPUs, summing to 1.9 min.", "r²SCAN single point, 6 runs (spin-polarised, light settings): from 7 s (22 atoms, 60 k-points) to 19 s (44 atoms, 40 k-points) on 16 vCPUs (AMD EPYC), summing to 60 s.", "r²SCAN relaxation, 9 runs (spin-polarised): from 15 s (11 atoms, 288 k-points, 4 steps) to 3.5 min (44 atoms, 80 k-points, 10 steps) on 16 vCPUs, summing to 12 min.", "r²SCAN single point with band energies, 3 runs (22 atoms, 384 k-points, spin-polarised): from 30 s (bands at 15 k-points) to 69 s (bands at 234 k-points) on 16 vCPUs (AMD EPYC), summing to 2.3 min.", "r²SCAN single point with density of states (22 atoms, 75 k-points, 600-point k-mesh for the density of states, spin-polarised): 29 s on 16 vCPUs (AMD EPYC).", "r²SCAN+SOC single point with density of states (22 atoms, 75 k-points, 600-point k-mesh for the density of states): 8.6 min on 16 vCPUs (AMD EPYC).", "r²SCAN+SOC single point with band energies (22 atoms, 75 k-points, bands at 14 k-points): 41 s on 16 vCPUs (AMD EPYC).", "Together these used 6.7 vCPU-hours."]}}